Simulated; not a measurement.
{"formula": "SrFeGe3", "space_group": "I4mm", "property": "Bader charges", "method": {"name": "r²SCAN, with Bader's analysis of the density", "program": "our DFT code", "known_error": "In our tests on over 100 crystals, our DFT code's and VASP's mean charges of an element differed by 0.01 e in the median, and by about 0.3 e at most, in perchlorates, where our DFT code's match a calculation with all the electrons."}, "notes": ["A Bader charge is not an oxidation state: in a salt it's usually smaller, and in an alloy it also counts how the atoms share the space.", "Our own script averages the atoms' charges, and gives any maximum of the density on a bond between two like atoms of a non-metal or metalloid to those atoms.", "Electrons between the atoms, as in an electride, count as an atom's unless the density has a maximum there.", "The remaining notes are on the crystal's structure and ground state.", "r²SCAN puts the magnetic metals Cr, Fe and Co too low in energy beside many of their compounds, so one that has been made can seem unstable, most of all where that element is among its competing phases.", "r²SCAN can give a metal moments that are too large, or that the real one lacks, and can choose the wrong order."], "values": {"mean_charges_e": {"Sr": 1.38, "Fe": 0.01, "Ge": -0.47}, "mean_basin_volumes_Å3": {"Sr": 18.2, "Fe": 15.3, "Ge": 22.1}}, "structure": {"cell": {"a": 4.454, "c": 10.042}, "sites": [["Sr", "2a", 0, 0, 0], ["Fe", "2a", 0, 0, 0.3461], ["Ge", "2a", 0, 0, 0.5846], ["Ge", "4b", 0, 0.5, 0.2454]], "relaxed_in": "r²SCAN", "starting_structure": "a calculated one from the Alexandria database"}, "ground_state": {"method": "r²SCAN", "program": "our DFT code", "energy_above_hull_meV_per_atom": 142, "magnetic_order": "antiferromagnetic"}, "notes_on_the_results": {"notes": ["The remaining notes are on the crystal's structure and ground state.", "Against the structure on which the magnetic orders were first compared, the lowest one's relaxation shifts atoms by up to 0.07 Å."]}, "run_times": {"this_property": ["Our DFT code, r²SCAN single point with Bader charges (10 atoms, 512 k-points, spin-polarised): 48 s on 16 vCPUs (AMD EPYC)."]}}